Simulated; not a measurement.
{"formula": "Sc3AlC3", "space_group": "Pmma", "property": "relaxed structure and formation energy", "method": {"name": "r²SCAN", "program": "dft", "known_error": "On alloys and other crystals with few anions or none in our tests, it missed measured formation enthalpies by 0.05 eV per atom and volumes by 1.5% on average. Its competing phases and elements may have used any of our builds. Put on one zero, their energies agreed within 0.13 meV per atom in nine of ten, but about one magnetic run in fifty ended in another state."}, "notes": ["A learned potential took the relaxation's first steps, and DFT finished it. No distortion of lower symmetry was looked for, except any that an order of spins or orbitals brings, so the crystal may be unstable against one.", "The hull is built from a list of measured and predicted phases of these elements, in the same method. Most of those were relaxed by a learned potential and then loosely by DFT, which in a few left the potential's cell as it was.", "In our tests the cohesive energies of 22 transition metals missed by 0.4 eV per atom on average, and a compound carries its elements' errors in proportion.", "The states at the Fermi level are averaged over about 0.1 eV.", "A label such as Sc1 counts that element's sites, in the structure's order.", "The formation energy is relative to hcp Sc (ferromagnetic in r²SCAN, unlike the real metal; the moments lower that metal by about 40 meV per Sc atom), fcc Al and graphite.", "Our list of phases has no other structure of this formula, so none was compared."], "structure": {"cell": {"a": 6.499, "b": 3.3, "c": 9.563}, "sites": [["Sc", "2e", 0.25, 0, 0.0469], ["Sc", "4j", 0.012, 0.5, 0.2947], ["Al", "2e", 0.25, 0, 0.4996], ["C", "2e", 0.25, 0, 0.2906], ["C", "4j", 0.0125, 0.5, 0.9316]], "relaxed_in": "r²SCAN", "before_relaxation": {"source": "a calculated one, made by putting other elements into a structure from the Materials Project or the Crystallography Open Database and relaxing it with the learned potential PET-OMat", "space_group": "Pmma", "cell": {"a": 6.559, "b": 3.317, "c": 9.567}, "sites": [["Sc", "2e", 0.25, 0, 0.0508], ["Sc", "4j", 0.0132, 0.5, 0.296], ["Al", "2e", 0.25, 0, 0.5011], ["C", "2e", 0.25, 0, 0.2905], ["C", "4j", 0.0082, 0.5, 0.931]]}}, "values": {"formation_energy_eV_per_atom": -0.553, "energy_above_hull_meV_per_atom": 66, "cohesive_energy_eV_per_atom": 6.06, "band_gap_eV": 0.0, "states_at_fermi_level_per_eV_per_atom": 0.26, "unenhanced_sommerfeld_coefficient_mJ_per_K2_per_mol_of_atoms": 0.62, "density_g_per_cm3": 3.2, "volume_Å3_per_atom": 14.65, "magnetic_order": "none", "dimensions_of_bonding": 3, "is_polar": false, "nearest_neighbours_Å": {"C–C": 1.32, "Al–C": 2.0, "Sc–C": 2.17}, "neighbours": {"Sc1": "9 C (1 at 2.33, 4 at 2.38 and 4 at 2.51 Å) and 8 Sc (4 at 3.28, 2 at 3.30 and 2 at 3.37 Å)", "Sc2": "3 C (1 at 2.17 and 2 at 2.26 Å), 4 Al (2 at 2.99 and 2 at 3.08 Å) and 6 Sc at 3.09 to 3.41 Å", "Al": "1 C at 2.00 Å and 8 Sc (4 at 2.99 and 4 at 3.08 Å)", "C1": "1 Al at 2.00 Å and 5 Sc (4 at 2.26 and 1 at 2.33 Å)", "C2": "1 C at 1.32 Å and 5 Sc (1 at 2.17, 2 at 2.38 and 2 at 2.51 Å)"}, "shortest_distances_of_other_pairs_Å": {"Al–Al": 3.25}, "lowest_mixture_of_other_formulas": [{"formula": "Sc4C3", "space_group": "I-43d", "share_of_atoms": 0.5, "formation_energy_eV_per_atom": -0.641, "structure_is_from": "the Materials Project"}, {"formula": "Sc2Al2C3", "space_group": "R-3m", "share_of_atoms": 0.5, "formation_energy_eV_per_atom": -0.597, "structure_is_from": "our own calculations"}], "energy_above_that_mixture_meV_per_atom": 66}, "notes_on_the_results": {"notes": ["Through its 9 C, Sc1 shares faces with 4 Sc, edges with 8 Sc, and corners with 4 Sc. Through its 3 C, Sc2 shares edges with 3 Sc, and corners with 6 Sc (Sc–C–Sc 94 to 178°). That count leaves out Al.", "The relaxed crystal is itself among the listed phases, one built by analogy with a form of Y₃AlC₃.", "No lower state came from starting with parallel spins.", "Its electrons could fill whole bands, but these overlap the next by at least 1.59 eV."]}, "run_times": {"relaxation_and_ground_state": ["The learned potential PET-MAD, first guess at the structure, which DFT may not use (14 atoms): 12 s on 4 vCPUs (Intel Xeon).", "r²SCAN single point, 4 runs (14 atoms): from 9 s (162 k-points, light settings) to 19 s (162 k-points, spin-polarised, light settings) on 4 vCPUs (AMD EPYC), summing to 60 s.", "r²SCAN single point (14 atoms, 432 k-points): 9 s on 16 vCPUs (AMD EPYC).", "r²SCAN relaxation (14 atoms, 192 k-points, 6 steps): 11 s on 16 vCPUs (AMD EPYC).", "r²SCAN single point with band energies (14 atoms, 216 k-points, bands at 210 k-points): 8 s on 16 vCPUs (AMD EPYC).", "Together these used 12 vCPU-minutes."]}}